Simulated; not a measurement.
{"formula": "Cs2K2Au2O", "space_group": "C2/m", "property": "relaxed structure and formation energy", "method": {"name": "r²SCAN", "program": "our DFT code", "known_error": "On alloys and other crystals with few anions or none in our tests, it missed measured formation enthalpies by 0.05 eV per atom and volumes by 1.5% on average. Its competing phases and elements may have used any of our builds. Put on one zero, their energies agreed within 0.13 meV per atom in nine of ten, but about one magnetic run in fifty ended in another state."}, "notes": ["The values with spin–orbit coupling rest on a further run, with no atom moved. All the others leave it out. In our tests on six compounds, our DFT code and VASP differed by 0.01 eV per atom on average in the coupling's effect on the formation energy.", "The hull is built from a list of measured and predicted phases of these elements, in the same method. Most of those were relaxed by a learned potential and then loosely by DFT, which in a few left the potential's cell as it was.", "In our tests the cohesive energies of 22 transition metals missed by 0.4 eV per atom on average, and a compound carries its elements' errors in proportion.", "The formation energy is relative to bcc Cs, bcc K, fcc Au and O₂ molecules.", "Our list of phases has no other structure of this formula, so none was compared.", "In an intermetallic compound, boride, carbide or silicide of a transition metal, the gap in r²SCAN can be too wide as well as too narrow."], "structure": {"cell": {"a": 16.402, "b": 4.462, "c": 7.611, "beta": 117.46}, "sites": [["Cs", "4i", 0.496, 0, 0.7451], ["K", "4i", 0.1742, 0, 0.1622], ["Au", "4i", 0.1628, 0, 0.6684], ["O", "2a", 0, 0, 0]], "relaxed_in": "r²SCAN", "before_relaxation": {"source": "a calculated one from the Alexandria database", "space_group": "C2/m", "cell": {"a": 16.598, "b": 4.533, "c": 8.121, "beta": 118.61}, "sites": [["Cs", "4i", 0.4825, 0, 0.7382], ["K", "4i", 0.1735, 0, 0.1237], ["Au", "4i", 0.1612, 0, 0.6824], ["O", "2a", 0, 0, 0]]}}, "values": {"formation_energy_eV_per_atom": -0.643, "energy_above_hull_meV_per_atom": 65, "cohesive_energy_eV_per_atom": 2.46, "band_gap_eV": 1.05, "gap_is_direct": false, "least_direct_gap_eV": 1.4, "density_g_per_cm3": 5.07, "volume_Å3_per_atom": 35.3, "magnetic_order": "none", "formation_energy_with_spin_orbit_eV_per_atom": -0.607, "band_gap_with_spin_orbit_eV": 1.02, "least_direct_gap_with_spin_orbit_eV": 1.35, "dimensions_of_bonding": 3, "is_polar": false, "nearest_neighbours_Å": {"K–O": 2.54, "Cs–O": 2.94, "K–Au": 3.26}, "neighbours": {"Cs": "2 O at 2.94 Å (99° apart), 4 Au (2 at 3.76 and 2 at 3.78 Å) and 2 Cs at 3.79 and 3.82 Å", "K": "1 O at 2.54 Å, 4 Au (2 at 3.26, 1 at 3.68 and 1 at 3.94 Å) and 4 Cs at 3.88 Å", "Au": "4 K (2 at 3.26, 1 at 3.68 and 1 at 3.94 Å, the nearest two 86° apart) and 4 Cs (2 at 3.76 and 2 at 3.78 Å)", "O": "2 K at 2.54 Å (180° apart) and 4 Cs at 2.94 Å [OK₂Cs₄ octahedron, angles 81 to 99°]"}, "lowest_mixture_of_other_formulas": [{"formula": "Cs6Au4O", "space_group": "P4/mnc", "share_of_atoms": 0.524, "formation_energy_eV_per_atom": -0.594, "structure_is_by_analogy": true}, {"formula": "K2O", "space_group": "Fm-3m", "share_of_atoms": 0.286, "formation_energy_eV_per_atom": -1.167, "structure_is_from": "the Materials Project"}, {"formula": "KAu", "space_group": "Cmcm", "share_of_atoms": 0.191, "formation_energy_eV_per_atom": -0.336, "structure_is_from": "Alexandria"}], "energy_above_that_mixture_meV_per_atom": 65}, "notes_on_the_results": {"notes": ["DFT reaches this structure both by itself and after a learned potential has taken the relaxation's first steps. No distortion of lower symmetry was looked for, except any that an order of spins or orbitals brings, so the crystal may be unstable against one.", "No moments survive from a start with parallel spins.", "The band gap is indirect, from the zone-boundary point k = (0.5, 0.5, 0) to a point near k = (1.3, 0, −0.33). The least direct gap lies at a point near k = (1.28, 0, −0.34). Here k is in the reciprocal axes of the conventional cell."]}, "run_times": {"relaxation_and_ground_state": ["The learned potential PET-MAD, first guess at the structure, which DFT may not use (7 atoms): 8 s on 4 vCPUs (AMD EPYC).", "Our DFT code, r²SCAN single point, 3 runs (7 atoms): from 8 s (24 k-points) to 20 s (45 k-points, spin-polarised) on 4 vCPUs (Intel Xeon), summing to 47 s.", "Our DFT code, r²SCAN relaxation, 4 runs (7 atoms): from 14 s (24 k-points, 4 steps) to 56 s (45 k-points, 16 steps) on 4 vCPUs (Intel Xeon), summing to 2.0 min.", "Our DFT code, r²SCAN relaxation (7 atoms, 160 k-points, 4 steps): 11 s on 16 vCPUs (Intel Xeon).", "Our DFT code, r²SCAN single point with band energies, 3 runs (7 atoms, 45 k-points): from 15 s (bands at 15 k-points) to 30 s (bands at 106 k-points) on 4 vCPUs (Intel Xeon), summing to 61 s.", "Our DFT code, r²SCAN+SOC single point with band energies (7 atoms, 24 k-points, bands at 13 k-points): 4 s on 16 vCPUs (AMD EPYC).", "Together these used 20 vCPU-minutes."]}}